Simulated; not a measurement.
{"formula": "Mo5Si3", "space_group": "I4/mcm", "property": "barrier to an atom's migration", "of": {"atom": "Mo", "mechanism": "vacancy", "path": "the easiest"}, "method": {"name": "r²SCAN in a supercell, on paths from nudged elastic bands in the learned potential PET-MAD", "program": "The DFT code, with UPET 0.3.1 and ASE 3.30 for the paths"}, "notes": ["The barrier is the least energy, above the lowest form of one isolated vacancy, at which the hops that were found join into an endless path. The energy to make the vacancy, its binding to other defects, and zero-point motion are left out.", "The supercell has 48 atoms and repeats every 9.6 Å, with the crystal's lattice held. The vacancy is neutral, since the crystal is a metal.", "The potential's own values and the size corrections come from structures that the learned potential PET-MAD relaxed and DFT didn't. The potential was trained on r²SCAN.", "Only hops between Mo's own sites were tried, though in an alloy a path through another element's may be lower.", "Each energy has its own size correction, for the strain between the defect and its periodic copies, which the potential finds in a cell of 288 atoms.", "An element's sites are numbered in the order in which the structure lists them.", "Fixed settings of the search for hops, unless a run says otherwise: BFGS relaxes the defect's forms to 0.015 eV/Å or for 150 steps, whichever comes first. A band starts with 5 to 9 images between its ends, and has springs of 1 eV/Å² and the improved tangent. FIRE moves it to 0.3 eV/Å or for 25 steps, and then, with its top image climbing and looser limits for the others, to 0.04 eV/Å or for 80 steps. A band that passes a resting place is split there. A top image that hasn't settled is then moved on its own, by BFGS. A hop is given up if its ends relax to other places, if over 0.12 eV/Å is left on its top image, or if an atom jumps over 2.2 Å between images. In a larger cell BFGS relaxes each form and saddle to 0.01 eV/Å or for 110 steps, with a saddle kept from moving along its band. Any band still running 120 minutes into the search is stopped, and so is any relaxation at 180 minutes.", "Fixed settings of DFT's correction of a hop: it takes up to 10 quasi-Newton steps, which start from the potential's force constants and move no atom over 0.2 Å. They end once the next is predicted to change the energy by under 0.02 eV, or 0.06 after the last that is allowed, and that change is added. A saddle whose first forces reach 0.15 eV/Å (rms) is also tested by a step off it, if any step is left."], "caution": "Some of these results are doubtful; see the notes after them.", "values": {"barrier_eV": 2.04, "path_crosses_the_crystal": "along c", "hops_calculated_in_DFT": [{"between": "Mo1 and Mo1", "length_Å": 2.45, "direction": "along c", "saddle_above_the_lowest_form_eV": 2.04}], "neighbours_of_the_moving_atom": {"at_the_limiting_saddle": "2 Si at 2.40 Å and 4 Mo at 2.83 Å", "nearest_other_atom_there": "Si at 3.16 Å", "nearest_Si_there_had_they_not_moved": "2.28 Å", "nearest_Si_when_it_is_on_its_lattice_site": "4 at 2.59 Å"}, "size_correction_in_the_barrier_eV": -0.12, "by_the_learned_potential_alone": {"barrier_eV": 1.97, "energies_along_the_limiting_hop_without_size_correction_eV": [0.0, 0.39, 1.52, 2.09, 1.57, 0.44, 0.0], "limiting_hop_bows_by_Å": 0.0}}, "structure": {"cell": {"a": 9.64, "c": 4.895}, "sites": [["Mo", "4b", 0, 0.5, 0.25], ["Mo", "16k", 0.0768, 0.2239, 0], ["Si", "4a", 0, 0, 0.25], ["Si", "8h", 0.1672, 0.6672, 0]], "relaxed_in": "r²SCAN", "starting_structure": "a measured one from the Crystallography Open Database"}, "ground_state": {"method": "r²SCAN", "program": "dft", "energy_above_hull_meV_per_atom": 0, "magnetic_order": "none"}, "notes_on_the_results": {"notes": ["As the potential relaxes it, without DFT, the vacancy is lowest at Mo1. It is 0.51 eV higher at Mo2.", "On the potential's vacancy and saddle, r²SCAN found forces of 0.17 eV/Å (rms). Relaxing them in r²SCAN moved atoms by up to 0.04 Å. That took 1 step for the vacancy and 1 step for the saddle.", "No barrier is given for all three directions, since the lowest path that was found between Mo's own sites needs a hop of 3.16 Å, while Si's lie 2.53 Å from them, so that a cycle of jumps through those, which isn't tried, may be lower.", "In the supercell the potential has 2.09 eV for the saddle that limits its own easiest path, and on the same structures, with no atom moved, a second potential, PET-OMat, has 1.97 eV.", "The search follows a limited number of forms and hops, and can miss a lower path. Of 8 candidate hops, 5 were followed to a saddle."]}, "run_times": {"this_property": ["The learned potential PET-MAD, relaxations and nudged elastic bands for a vacancy's hops (47 atoms, at least 5 paths, minima and saddles relaxed again with 287 atoms): 3.0 min on 16 vCPUs (Intel Xeon).", "The learned potential PET-MAD, finite-difference Hessian to precondition DFT's steps, 2 runs (47 atoms): 38 s each on 4 vCPUs (AMD EPYC).", "r²SCAN single point, 5 runs (47 atoms, 75 k-points): 16 to 60 s each on 16 vCPUs (AMD EPYC), summing to 2.5 min.", "Together these used 94 vCPU-minutes."]}}